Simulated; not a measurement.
{"material": "amorphous Dy₂Si₂O₇ on SiGe₃", "family": "amorphous insulators on silicon, germanium and other cubic channels", "design": {"channel": "SiGe3", "host": "Dy", "guest": "Si", "share": 0.5, "nitrogen": 0}, "what": "one periodic stack of amorphous Dy₂Si₂O₇ and SiGe₃(001), with two interfaces", "formula": "Dy22Ge64O93Si46", "method": "A stack is periodic, with two abrupt interfaces on SiGe₃(001), and has no native oxide, interlayer, hydrogen or fixed charge. The insulator has just enough extra anions to take the electrons of the faces' cut bonds. The channel is an unstrained, ordered cell of eight atoms, and not a random alloy. The insulator was melted and quenched between the faces by the learned potential PET-MAD, with every mass set to 25 u, under restraints that keep the channel whole, its back bonds free of anions, the anions apart and the film unpolarised. Then r²SCAN relaxed it for up to about eight steps at one k-point, with the channel's inner planes held, and lined up the two sides by the potentials at their atoms. The insulator's edges are medians over 6 cells of the glass alone, which PET-MAD quenched and r²SCAN relaxed. They are from PBE0 with 1/ε∞ of exact exchange, in one snapshot of PET-MAD's zero-point and 300 K vibrations. The channel's edges are HSE06's at r²SCAN's lattice, with the valence edge raised as spin–orbit coupling raises r²SCAN's. The code is our DFT code, but for the channel's lattice and spin–orbit shift and the glass's ε∞, which are VASP's.", "check_against_measurements": {"summary": "This method failed its check, against internal photoemission from one group on 12 channels and photoemission from seven groups on silicon. Between channels, a change in the insulator's conduction edge over the channel's valence edge was 0.68 eV off (root mean square), where 0.5 was allowed and predicting no change gives 0.70. A change of insulator was 0.69 eV off for electrons, against 0.64, and 0.87 for holes, against 0.92. Without silica, both were about twice as far off as predicting no change. Against internal photoemission, the conduction edges of insulators other than silica lay 0.5 eV too low on silicon, on average, and 0.5 eV too high on germanium. Barriers for holes were 0.7 eV too high on average, and Al₂O₃'s and HfO₂'s on silicon 0.9 to 2.3 eV too high. Nine of the alloy channels weren't compared, SiGe among them. The channel's gap, which the barrier for electrons subtracts, is unchecked, as are the density, the permittivity and the bonds.", "properties": {}}, "known_limit": "Where our DFT code holds a lanthanide's 4f shell in the core, it uses pslibrary's PAW files with an added f projector. That projector was set by agreement with VASP, so a repeat in VASP isn't wholly independent.", "caveats": ["The potential feels no long-range field, and it sets where the ions near the interface end up, and so the interface's dipole. Melting eight pairs again in r²SCAN moved their mean barriers by up to 0.7 eV, and the standard errors leave that out.", "A stack has a gap if r²SCAN gives it over 0.3 eV at its one k-point. The others are averaged in, and the mean is unsound if they are the majority.", "The learned potential treated Dy as Y. DFT has Dy with its 4f shell in the core, so the edges leave out any 4f levels.", "By our own rule, a cell is partly crystallised if its cations' strongest Bragg peak is over half a perfect crystal's. Glassy ones have 0.15 to 0.4 of it, and some lie between.", "The hybrid's gaps of these glasses can miss those of real films by about 2 eV either way. Silica's is 9.9 eV against a measured 8.9 (Afanas'ev and Stesmans, 2000)."], "this_stack": {"electron_barrier_ev": 2.994, "hole_barrier_ev": 3.448, "r2scan_gap_at_one_k_point_ev": 1.097}, "mean_of_all_stacks": {"electron_barrier_ev": 3.109, "hole_barrier_ev": 3.332, "percent_with_a_gap": 90.0}, "partly_crystallised": false, "strongest_bragg_peak_of_the_cations": 0.177, "mean_atom_of_the_channel_faces": {"bonds_to_insulator_anions": 2.0, "bonds_to_insulator_cations": 0.0, "bonds_along_the_face": 0.0, "share_with_under_four_bonds": 0.0}, "largest_force_left_ev_angstrom": 0.079, "quench_ps": 13.8, "structure_from_learned_potential": {"lattice_angstrom": [[11.229, 0.0, 0.0], [0.0, 11.229, 0.0], [0.0, 0.0, 31.239]], "sites_fractional": [["Ge", 0.0369, 0.0297, 0.4527], ["Ge", 0.2376, 0.236, 0.435], ["Ge", 0.9901, 0.4846, 0.4447], ["Ge", 0.2664, 0.7634, 0.4495], ["Ge", 0.4929, 0.9769, 0.4506], ["Ge", 0.7616, 0.2939, 0.4592], ["Ge", 0.4315, 0.4485, 0.4433], ["Ge", 0.7358, 0.7487, 0.4517], ["Ge", 0.3804, 0.11, 0.4009], ["Ge", 0.3563, 0.6146, 0.4007], ["Ge", 0.8671, 0.1291, 0.4133], ["Ge", 0.8667, 0.6241, 0.4056], ["Si", 0.1135, 0.3706, 0.3973], ["Si", 0.1269, 0.8798, 0.4058], ["Si", 0.6169, 0.3795, 0.4082], ["Si", 0.6263, 0.8738, 0.4031], ["Si", 0.248, 0.9933, 0.3588], ["Si", 0.2385, 0.4935, 0.3564], ["Si", 0.7509, 0.0014, 0.3627], ["Si", 0.7419, 0.4992, 0.3616], ["Ge", 0.9879, 0.2413, 0.3593], ["Ge", 0.9989, 0.7518, 0.3624], ["Ge", 0.5043, 0.2491, 0.3608], ["Ge", 0.4975, 0.7458, 0.3606], ["Ge", 0.1264, 0.1236, 0.3145], ["Ge", 0.3736, 0.3764, 0.3145], ["Ge", 0.1264, 0.6236, 0.3145], ["Ge", 0.3736, 0.8764, 0.3145], ["Ge", 0.6264, 0.1236, 0.3145], ["Ge", 0.8736, 0.3764, 0.3145], ["Ge", 0.6264, 0.6236, 0.3145], ["Ge", 0.8736, 0.8764, 0.3145], ["Ge", 0.0014, 0.9986, 0.2686], ["Ge", 0.2486, 0.2514, 0.2686], ["Ge", 0.0014, 0.4986, 0.2686], ["Ge", 0.2486, 0.7514, 0.2686], ["Ge", 0.5014, 0.9986, 0.2686], ["Ge", 0.7486, 0.2514, 0.2686], ["Ge", 0.5014, 0.4986, 0.2686], ["Ge", 0.7486, 0.7514, 0.2686], ["Ge", 0.3736, 0.1236, 0.2237], ["Ge", 0.3736, 0.6236, 0.2237], ["Ge", 0.8736, 0.1236, 0.2237], ["Ge", 0.8736, 0.6236, 0.2237], ["Si", 0.1264, 0.3764, 0.2237], ["Si", 0.1264, 0.8764, 0.2237], ["Si", 0.6264, 0.3764, 0.2237], ["Si", 0.6264, 0.8764, 0.2237], ["Si", 0.2486, 0.9986, 0.1797], ["Si", 0.2486, 0.4986, 0.1797], ["Si", 0.7486, 0.9986, 0.1797], ["Si", 0.7486, 0.4986, 0.1797], ["Ge", 0.0014, 0.2514, 0.1797], ["Ge", 0.0014, 0.7514, 0.1797], ["Ge", 0.5014, 0.2514, 0.1797], ["Ge", 0.5014, 0.7514, 0.1797], ["Ge", 0.1264, 0.1236, 0.1348], ["Ge", 0.3736, 0.3764, 0.1348], ["Ge", 0.1264, 0.6236, 0.1348], ["Ge", 0.3736, 0.8764, 0.1348], ["Ge", 0.6264, 0.1236, 0.1348], ["Ge", 0.8736, 0.3764, 0.1348], ["Ge", 0.6264, 0.6236, 0.1348], ["Ge", 0.8736, 0.8764, 0.1348], ["Ge", 0.0021, 0.0035, 0.0882], ["Ge", 0.2545, 0.2478, 0.0894], ["Ge", 0.008, 0.4925, 0.0867], ["Ge", 0.2552, 0.7519, 0.0858], ["Ge", 0.5116, 0.9955, 0.0873], ["Ge", 0.7519, 0.2528, 0.0855], ["Ge", 0.5019, 0.5051, 0.0876], ["Ge", 0.7566, 0.7472, 0.089], ["Ge", 0.3917, 0.1309, 0.0449], ["Ge", 0.3907, 0.637, 0.0378], ["Ge", 0.8877, 0.1315, 0.0394], ["Ge", 0.8759, 0.6169, 0.0423], ["Si", 0.1407, 0.3709, 0.043], ["Si", 0.1401, 0.8936, 0.0439], ["Si", 0.6358, 0.394, 0.0425], ["Si", 0.6542, 0.8844, 0.0434], ["Si", 0.2548, 0.0316, 0.0003], ["Si", 0.2863, 0.4752, 0.0023], ["Si", 0.7971, 0.9801, 0.9954], ["Si", 0.7314, 0.5302, 0.9926], ["Ge", 0.0436, 0.23, 0.9885], ["Ge", 0.9982, 0.7688, 0.007], ["Ge", 0.4993, 0.2801, 0.9993], ["Ge", 0.5482, 0.7636, 0.9937], ["Dy", 0.6853, 0.3527, 0.9033], ["Si", 0.6485, 0.4541, 0.6307], ["O", 0.5921, 0.6761, 0.8601], ["O", 0.4219, 0.7458, 0.6408], ["O", 0.2462, 0.2277, 0.5715], ["O", 0.0513, 0.7099, 0.9548], ["Si", 0.6695, 0.0499, 0.6761], ["Dy", 0.2133, 0.8319, 0.7424], ["O", 0.0343, 0.1017, 0.6382], ["Dy", 0.8025, 0.5225, 0.7946], ["Dy", 0.5117, 0.0419, 0.9226], ["O", 0.7792, 0.0691, 0.8017], ["Si", 0.563, 0.7126, 0.6378], ["Dy", 0.0997, 0.6164, 0.5453], ["O", 0.3341, 0.4977, 0.7134], ["O", 0.5653, 0.148, 0.6833], ["O", 0.3292, 0.9359, 0.7022], ["O", 0.1555, 0.133, 0.4697], ["O", 0.1831, 0.6982, 0.7963], ["Si", 0.8683, 0.1093, 0.9193], ["O", 0.5348, 0.4228, 0.861], ["O", 0.0566, 0.6156, 0.6302], ["Si", 0.7137, 0.7617, 0.8518], ["Si", 0.2042, 0.348, 0.5949], ["Dy", 0.9097, 0.9695, 0.6311], ["O", 0.1295, 0.1821, 0.7102], ["O", 0.3836, 0.2748, 0.7152], ["O", 0.4243, 0.5373, 0.4897], ["Dy", 0.966, 0.8452, 0.9061], ["O", 0.5292, 0.0221, 0.5031], ["Si", 0.2812, 0.8842, 0.9193], ["Si", 0.2284, 0.039, 0.8014], ["O", 0.6395, 0.8975, 0.8397], ["Si", 0.9011, 0.8699, 0.5257], ["O", 0.3918, 0.6069, 0.8354], ["O", 0.2462, 0.7295, 0.5053], ["O", 0.2139, 0.5362, 0.963], ["O", 0.1359, 0.3536, 0.8599], ["O", 0.1244, 0.4394, 0.5693], ["Dy", 0.447, 0.8049, 0.827], ["O", 0.6397, 0.6353, 0.9785], ["Si", 0.6254, 0.807, 0.7236], ["O", 0.8393, 0.2402, 0.9027], ["O", 0.6336, 0.806, 0.6094], ["O", 0.7963, 0.0759, 0.6992], ["O", 0.8856, 0.3866, 0.4706], ["Dy", 0.2106, 0.5113, 0.8266], ["Dy", 0.4287, 0.0753, 0.7322], ["O", 0.3111, 0.1506, 0.7874], ["O", 0.8992, 0.0184, 0.8803], ["Si", 0.5378, 0.6008, 0.5118], ["O", 0.6124, 0.1248, 0.8657], ["Dy", 0.9799, 0.4291, 0.8919], ["O", 0.7854, 0.844, 0.4935], ["O", 0.4657, 0.0642, 0.5981], ["O", 0.3299, 0.9666, 0.9612], ["Dy", 0.9536, 0.4707, 0.6658], ["O", 0.7869, 0.4723, 0.6393], ["O", 0.9955, 0.9587, 0.5005], ["Si", 0.0761, 0.7471, 0.6508], ["O", 0.6998, 0.2796, 0.5118], ["O", 0.3654, 0.1698, 0.8885], ["O", 0.5481, 0.8658, 0.9519], ["O", 0.893, 0.8733, 0.98], ["O", 0.1492, 0.9284, 0.9111], ["Si", 0.0603, 0.2701, 0.7425], ["O", 0.1637, 0.3701, 0.7552], ["O", 0.6012, 0.935, 0.6989], ["O", 0.4767, 0.7092, 0.5391], ["O", 0.5632, 0.2277, 0.9507], ["Dy", 0.4455, 0.2356, 0.8328], ["O", 0.1041, 0.8648, 0.6234], ["O", 0.3835, 0.3831, 0.9817], ["O", 0.771, 0.8059, 0.7305], ["Dy", 0.8052, 0.2094, 0.7488], ["O", 0.5935, 0.5483, 0.7918], ["Si", 0.3378, 0.7564, 0.5468], ["O", 0.3244, 0.4057, 0.6182], ["O", 0.8841, 0.5915, 0.7196], ["O", 0.7131, 0.0324, 0.6273], ["Dy", 0.1754, 0.1865, 0.9002], ["O", 0.9513, 0.3353, 0.7172], ["Si", 0.6023, 0.3454, 0.5434], ["Si", 0.6519, 0.0419, 0.8242], ["Dy", 0.5418, 0.4434, 0.7356], ["Dy", 0.9713, 0.0158, 0.8141], ["O", 0.782, 0.709, 0.8114], ["Dy", 0.3128, 0.9305, 0.6322], ["Si", 0.3059, 0.3756, 0.7404], ["O", 0.5368, 0.8006, 0.7632], ["O", 0.1242, 0.9895, 0.7684], ["Si", 0.5274, 0.5537, 0.8378], ["O", 0.7061, 0.3662, 0.7572], ["O", 0.6278, 0.6556, 0.4764], ["O", 0.8397, 0.9456, 0.5647], ["O", 0.6342, 0.3455, 0.5951], ["O", 0.342, 0.328, 0.4635], ["O", 0.7596, 0.0451, 0.9492], ["O", 0.1239, 0.593, 0.8887], ["Dy", 0.3703, 0.1131, 0.5392], ["O", 0.6052, 0.6981, 0.6888], ["O", 0.9886, 0.108, 0.9478], ["Si", 0.8926, 0.734, 0.7216], ["O", 0.2785, 0.7414, 0.9308], ["O", 0.5763, 0.577, 0.6184], ["O", 0.5503, 0.0876, 0.79], ["O", 0.4808, 0.2722, 0.5433], ["O", 0.3381, 0.8952, 0.5599], ["O", 0.2752, 0.1281, 0.6491], ["Si", 0.0384, 0.7116, 0.8045], ["Si", 0.1408, 0.1773, 0.6581], ["O", 0.061, 0.3241, 0.9432], ["O", 0.9963, 0.7699, 0.7567], ["O", 0.3861, 0.9081, 0.8846], ["O", 0.5682, 0.3992, 0.6689], ["O", 0.9483, 0.7899, 0.6759], ["O", 0.1874, 0.1456, 0.9781], ["O", 0.376, 0.3928, 0.7868], ["O", 0.0776, 0.5615, 0.4797], ["O", 0.6071, 0.4893, 0.5335], ["O", 0.3209, 0.9254, 0.7965], ["O", 0.9638, 0.7517, 0.5415], ["O", 0.1472, 0.0746, 0.8422], ["O", 0.1211, 0.3165, 0.64], ["O", 0.9875, 0.1992, 0.7793], ["Dy", 0.6276, 0.9578, 0.57], ["O", 0.1862, 0.7227, 0.6837], ["Si", 0.1713, 0.6447, 0.9337], ["O", 0.2691, 0.6709, 0.581], ["Dy", 0.3061, 0.5868, 0.6465], ["O", 0.0006, 0.5734, 0.8125], ["O", 0.0073, 0.8202, 0.8367], ["O", 0.7816, 0.46, 0.9514], ["Dy", 0.4485, 0.2465, 0.6341], ["O", 0.8092, 0.4398, 0.8565], ["O", 0.7917, 0.7782, 0.8933], ["O", 0.3825, 0.8668, 0.4603]]}, "structure_after_r2scan": {"lattice_angstrom": [[11.229, 0.0, 0.0], [0.0, 11.229, 0.0], [0.0, 0.0, 31.239]], "sites_fractional": [["Ge", 0.0419, 0.0337, 0.4557], ["Ge", 0.242, 0.2407, 0.4371], ["Ge", 0.9849, 0.4775, 0.4456], ["Ge", 0.2623, 0.7595, 0.4498], ["Ge", 0.4878, 0.9697, 0.451], ["Ge", 0.7567, 0.2915, 0.4583], ["Ge", 0.4351, 0.4561, 0.4392], ["Ge", 0.7369, 0.7491, 0.4539], ["Ge", 0.38, 0.1108, 0.4024], ["Ge", 0.3496, 0.6163, 0.3983], ["Ge", 0.8681, 0.1276, 0.4151], ["Ge", 0.8672, 0.6236, 0.4076], ["Si", 0.1115, 0.368, 0.3986], ["Si", 0.1257, 0.8812, 0.4076], ["Si", 0.6187, 0.3798, 0.4071], ["Si", 0.6245, 0.8689, 0.4047], ["Si", 0.2483, 0.9934, 0.3594], ["Si", 0.2344, 0.4903, 0.3557], ["Si", 0.7501, 0.9989, 0.3633], ["Si", 0.7438, 0.5011, 0.3612], ["Ge", 0.987, 0.2396, 0.3594], ["Ge", 0.9984, 0.7524, 0.3627], ["Ge", 0.5039, 0.2483, 0.3605], ["Ge", 0.4962, 0.7455, 0.36], ["Ge", 0.1264, 0.1236, 0.3145], ["Ge", 0.3736, 0.3764, 0.3145], ["Ge", 0.1264, 0.6236, 0.3145], ["Ge", 0.3736, 0.8764, 0.3145], ["Ge", 0.6264, 0.1236, 0.3145], ["Ge", 0.8736, 0.3764, 0.3145], ["Ge", 0.6264, 0.6236, 0.3145], ["Ge", 0.8736, 0.8764, 0.3145], ["Ge", 0.0014, 0.9986, 0.2686], ["Ge", 0.2486, 0.2514, 0.2686], ["Ge", 0.0014, 0.4986, 0.2686], ["Ge", 0.2486, 0.7514, 0.2686], ["Ge", 0.5014, 0.9986, 0.2686], ["Ge", 0.7486, 0.2514, 0.2686], ["Ge", 0.5014, 0.4986, 0.2686], ["Ge", 0.7486, 0.7514, 0.2686], ["Ge", 0.3736, 0.1236, 0.2237], ["Ge", 0.3736, 0.6236, 0.2237], ["Ge", 0.8736, 0.1236, 0.2237], ["Ge", 0.8736, 0.6236, 0.2237], ["Si", 0.1264, 0.3764, 0.2237], ["Si", 0.1264, 0.8764, 0.2237], ["Si", 0.6264, 0.3764, 0.2237], ["Si", 0.6264, 0.8764, 0.2237], ["Si", 0.2486, 0.9986, 0.1797], ["Si", 0.2486, 0.4986, 0.1797], ["Si", 0.7486, 0.9986, 0.1797], ["Si", 0.7486, 0.4986, 0.1797], ["Ge", 0.0014, 0.2514, 0.1797], ["Ge", 0.0014, 0.7514, 0.1797], ["Ge", 0.5014, 0.2514, 0.1797], ["Ge", 0.5014, 0.7514, 0.1797], ["Ge", 0.1264, 0.1236, 0.1348], ["Ge", 0.3736, 0.3764, 0.1348], ["Ge", 0.1264, 0.6236, 0.1348], ["Ge", 0.3736, 0.8764, 0.1348], ["Ge", 0.6264, 0.1236, 0.1348], ["Ge", 0.8736, 0.3764, 0.1348], ["Ge", 0.6264, 0.6236, 0.1348], ["Ge", 0.8736, 0.8764, 0.1348], ["Ge", 0.9986, 0.0039, 0.0882], ["Ge", 0.2549, 0.2452, 0.0908], ["Ge", 0.0024, 0.4962, 0.0879], ["Ge", 0.2523, 0.751, 0.0869], ["Ge", 0.5079, 0.9969, 0.0879], ["Ge", 0.7504, 0.2525, 0.0852], ["Ge", 0.4993, 0.5059, 0.0879], ["Ge", 0.7548, 0.7474, 0.0889], ["Ge", 0.3806, 0.1237, 0.0437], ["Ge", 0.3852, 0.6375, 0.0387], ["Ge", 0.8832, 0.1292, 0.0374], ["Ge", 0.8671, 0.6115, 0.0407], ["Si", 0.1403, 0.3749, 0.0477], ["Si", 0.1301, 0.8852, 0.0444], ["Si", 0.6255, 0.3873, 0.0422], ["Si", 0.6466, 0.8838, 0.0444], ["Si", 0.2385, 0.0225, 0.0009], ["Si", 0.276, 0.4801, 0.005], ["Si", 0.7834, 0.9797, 0.9951], ["Si", 0.7167, 0.523, 0.9924], ["Ge", 0.0437, 0.2419, 0.9977], ["Ge", 0.9836, 0.7673, 0.0067], ["Ge", 0.4819, 0.2773, 0.9994], ["Ge", 0.5401, 0.7616, 0.9961], ["Dy", 0.6555, 0.3423, 0.9023], ["Si", 0.6211, 0.4497, 0.6298], ["O", 0.5686, 0.6705, 0.8605], ["O", 0.4052, 0.7497, 0.6399], ["O", 0.2502, 0.2106, 0.5771], ["O", 0.0307, 0.7152, 0.9537], ["Si", 0.6507, 0.0385, 0.6731], ["Dy", 0.1837, 0.8116, 0.7422], ["O", 0.0468, 0.0809, 0.6374], ["Dy", 0.7723, 0.5145, 0.7971], ["Dy", 0.4894, 0.0353, 0.921], ["O", 0.7391, 0.0658, 0.7945], ["Si", 0.5441, 0.7081, 0.6369], ["Dy", 0.0853, 0.6046, 0.5471], ["O", 0.3162, 0.491, 0.7178], ["O", 0.5512, 0.1407, 0.6825], ["O", 0.2999, 0.9198, 0.7029], ["O", 0.1644, 0.1342, 0.4731], ["O", 0.1507, 0.6808, 0.7969], ["Si", 0.8399, 0.0969, 0.9131], ["O", 0.5052, 0.4201, 0.8644], ["O", 0.0167, 0.6095, 0.6254], ["Si", 0.6902, 0.7576, 0.8531], ["Si", 0.2001, 0.3357, 0.5964], ["Dy", 0.9001, 0.9665, 0.6327], ["O", 0.1164, 0.1685, 0.7111], ["O", 0.379, 0.2775, 0.7308], ["O", 0.4289, 0.563, 0.4808], ["Dy", 0.9452, 0.8623, 0.9059], ["O", 0.5225, 0.0104, 0.5046], ["Si", 0.2667, 0.8735, 0.9186], ["Si", 0.1884, 0.0194, 0.7999], ["O", 0.6141, 0.8925, 0.8396], ["Si", 0.9027, 0.8735, 0.5249], ["O", 0.3649, 0.6066, 0.837], ["O", 0.2353, 0.7174, 0.5049], ["O", 0.186, 0.5407, 0.9706], ["O", 0.0969, 0.3355, 0.8625], ["O", 0.1196, 0.424, 0.5699], ["Dy", 0.4247, 0.7993, 0.8251], ["O", 0.6283, 0.6321, 0.9804], ["Si", 0.6023, 0.7993, 0.7219], ["O", 0.8182, 0.2348, 0.9042], ["O", 0.6264, 0.7908, 0.6087], ["O", 0.7824, 0.0577, 0.6948], ["O", 0.8789, 0.3826, 0.4723], ["Dy", 0.179, 0.5028, 0.8318], ["Dy", 0.3948, 0.0731, 0.7285], ["O", 0.2735, 0.1296, 0.7867], ["O", 0.8406, 0.012, 0.8708], ["Si", 0.5318, 0.605, 0.5128], ["O", 0.5851, 0.1226, 0.8635], ["Dy", 0.9471, 0.4108, 0.8953], ["O", 0.7938, 0.8612, 0.4888], ["O", 0.4506, 0.0418, 0.5963], ["O", 0.3095, 0.9588, 0.9609], ["Dy", 0.9238, 0.4695, 0.6652], ["O", 0.757, 0.4796, 0.6384], ["O", 1.0, 0.97, 0.505], ["Si", 0.0541, 0.7313, 0.6494], ["O", 0.6849, 0.2779, 0.5098], ["O", 0.3312, 0.1502, 0.8882], ["O", 0.5308, 0.8655, 0.9552], ["O", 0.8768, 0.871, 0.9819], ["O", 0.1385, 0.9212, 0.9073], ["Si", 0.036, 0.2584, 0.7391], ["O", 0.1334, 0.3626, 0.7523], ["O", 0.5808, 0.9235, 0.6946], ["O", 0.4618, 0.7059, 0.5416], ["O", 0.5367, 0.2213, 0.9502], ["Dy", 0.403, 0.2191, 0.8314], ["O", 0.0888, 0.8501, 0.624], ["O", 0.3683, 0.3853, 0.9833], ["O", 0.7474, 0.797, 0.7295], ["Dy", 0.7801, 0.2021, 0.7429], ["O", 0.5629, 0.5331, 0.7931], ["Si", 0.3203, 0.7468, 0.5473], ["O", 0.3202, 0.3975, 0.618], ["O", 0.8618, 0.5835, 0.7182], ["O", 0.6945, 0.0275, 0.6239], ["Dy", 0.1343, 0.1596, 0.9], ["O", 0.9299, 0.3177, 0.7102], ["Si", 0.5853, 0.3359, 0.5419], ["Si", 0.6195, 0.0356, 0.822], ["Dy", 0.5216, 0.4286, 0.7343], ["Dy", 0.9296, 0.9983, 0.8075], ["O", 0.7548, 0.7035, 0.8119], ["Dy", 0.2908, 0.9222, 0.6327], ["Si", 0.2801, 0.3756, 0.7475], ["O", 0.5139, 0.7946, 0.7613], ["O", 0.0901, 0.9705, 0.7647], ["Si", 0.4982, 0.548, 0.8395], ["O", 0.6908, 0.3627, 0.7552], ["O", 0.6451, 0.6665, 0.4899], ["O", 0.8356, 0.9364, 0.5659], ["O", 0.6185, 0.3417, 0.5937], ["O", 0.3471, 0.3394, 0.4631], ["O", 0.7397, 0.0393, 0.949], ["O", 0.1022, 0.5733, 0.8936], ["Dy", 0.3553, 0.0866, 0.5377], ["O", 0.5825, 0.6877, 0.6879], ["O", 0.9682, 0.0643, 0.9325], ["Si", 0.8693, 0.7258, 0.721], ["O", 0.2588, 0.7319, 0.9315], ["O", 0.5379, 0.5688, 0.6193], ["O", 0.506, 0.0684, 0.7909], ["O", 0.4718, 0.2498, 0.5458], ["O", 0.3108, 0.8859, 0.5595], ["O", 0.2827, 0.1242, 0.6573], ["Si", 0.0078, 0.7008, 0.8062], ["Si", 0.1418, 0.1666, 0.6599], ["O", 0.0336, 0.3047, 0.9469], ["O", 0.9667, 0.7591, 0.7582], ["O", 0.3752, 0.8951, 0.8856], ["O", 0.5455, 0.3876, 0.6674], ["O", 0.9317, 0.7835, 0.6767], ["O", 0.1601, 0.1319, 0.9807], ["O", 0.3206, 0.3895, 0.7978], ["O", 0.0734, 0.5445, 0.4827], ["O", 0.5759, 0.4793, 0.533], ["O", 0.2775, 0.9031, 0.7994], ["O", 0.9605, 0.7492, 0.5363], ["O", 0.1003, 0.0587, 0.8389], ["O", 0.1211, 0.3028, 0.6413], ["O", 0.9571, 0.1879, 0.7747], ["Dy", 0.6215, 0.9423, 0.568], ["O", 0.1615, 0.6933, 0.682], ["Si", 0.1478, 0.6396, 0.9358], ["O", 0.2548, 0.6595, 0.5821], ["Dy", 0.3056, 0.5761, 0.6473], ["O", 0.9672, 0.5647, 0.8163], ["O", 0.9812, 0.8127, 0.8375], ["O", 0.7594, 0.4512, 0.9506], ["Dy", 0.4423, 0.2306, 0.6242], ["O", 0.7785, 0.4288, 0.8575], ["O", 0.7713, 0.7761, 0.8939], ["O", 0.3752, 0.8636, 0.4638]]}, "definitions": "The barrier for holes is the channel's valence edge less the insulator's, and that for electrons is the insulator's conduction edge less the channel's. By our own rule, the glass's valence edge passes over one filled level for every 20 anions, which in oxides usually puts it 0.2 to 0.7 eV under the highest, and with nitrogen can put it further. Its conduction edge passes over up to as many empty levels that are spread over fewer than ten atoms.", "run_times": ["r²SCAN and HSE06 on the channel's crystal in our DFT code (8 atoms): 227 s on 16 vCPUs (AMD EPYC).", "melt, quench and vibrations of the glass with PET-MAD, 6 runs (110 atoms): 1,764 to 3,794 s each on 4 vCPUs (AMD EPYC).", "r²SCAN relaxation of the glass in our DFT code, 6 runs (110 atoms): 126 to 556 s each on 16 vCPUs (AMD EPYC, Intel Xeon).", "levels of the glass in our DFT code, once with HSE06 and twice with dielectric-dependent PBE0, 6 runs (110 atoms): 210 to 660 s each on 16 vCPUs (AMD EPYC, Intel Xeon).", "melt and quench of the insulator on the channel with PET-MAD, 10 runs (225 atoms): 1,137 to 1,587 s each on 16 vCPUs (AMD EPYC).", "r²SCAN relaxation of the stack in our DFT code, 10 runs (225 atoms): 158 to 414 s each on 16 vCPUs (AMD EPYC, Intel Xeon)."]}